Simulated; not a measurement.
{"formula": "Cs3GaO3", "space_group": "C2/m", "property": "orbital make-up of the electronic states", "method": {"name": "r²SCAN, with Löwdin's projections of the states", "program": "our DFT code", "known_error": "In our tests on 61 crystals, our DFT code and VASP agreed within 0.05 eV on a centre and 1 point on a share nine times in ten, but another choice of orbitals often changes a share by 10 to 60% of itself, and typically moves a centre by 0.1 eV, or by 0.3 for an early metal's d and 0.7 for a metal's p."}, "notes": ["Our DFT code projects the states on free atoms' orbitals, made orthogonal by Löwdin's method, and our own script averages over energy, so counts and shares are approximate.", "A shell's centre is the mean energy of the middle 80% of its filled states, over all its element's atoms, and its marks are the means around their 10% and 90% points. Its count includes its share of the bonds, so a formally empty shell has one too.", "What a shell has below the lowest energy that is counted, as in the 2s bands of N, O and F, is left out, so its count can be short.", "Energies are from the valence-band top, and states are counted down to −12 eV, or −17 for Cs 5p and Ga 4s. A shell may have gaps between its marks, so its centre is a mean and needn't be a level. Weight in a distant band can pull a mark far out, and the centre too.", "The shares of the highest filled and the lowest empty state are means over any states that are degenerate with them. Those within 0.3 eV can differ, since a flatter band nearby can outweigh that state.", "The empty d shell of Cs isn't projected on, so the other atoms' shares take in part of that weight.", "These states are calculated without spin–orbit coupling, which would split Cs 5p.", "The remaining notes are on the crystal's structure and ground state.", "The gap in r²SCAN is typically 20 to 30% too narrow, by our tests."], "caution": "Some of these results are doubtful; see the notes after them.", "structure": {"cell": {"a": 7.685, "b": 12.134, "c": 7.286, "beta": 105.73}, "sites": [["Cs", "4g", 0, 0.2035, 0], ["Cs", "4h", 0, 0.2591, 0.5], ["Cs", "4i", 0.3722, 0, 0.1629], ["Ga", "4i", 0.1553, 0, 0.6519], ["O", "4i", 0.1017, 0, 0.3767], ["O", "8j", 0.2294, 0.3748, 0.2315]], "relaxed_in": "r²SCAN", "starting_structure": "a calculated one from the Materials Project"}, "values": {"filled_shells": {"Cs 5p": {"electrons_per_atom": 5.9, "centre_eV": -7.89, "lower_mark_eV": -8.7, "upper_mark_eV": -7.1}, "Ga 4s": {"electrons_per_atom": 0.6, "centre_eV": -5.23, "lower_mark_eV": -15.5, "upper_mark_eV": -3.6}, "Ga 4p": {"electrons_per_atom": 0.8, "centre_eV": -2.15, "lower_mark_eV": -5.6, "upper_mark_eV": -1.1}, "O 2p": {"electrons_per_atom": 5.2, "centre_eV": -0.94, "lower_mark_eV": -3.3, "upper_mark_eV": -0.1}}, "shares_within_0.3_eV_of_the_valence_band_top_percent": {"O 2p": 93, "the rest": 7}, "shares_within_0.3_eV_of_the_conduction_band_bottom_percent": {"Ga 4p": 5, "O 2p": 4, "Ga 4s": 3, "the rest": 88}, "shares_of_the_highest_filled_state_percent": {"O 2p": 95, "the rest": 5}, "shares_of_the_lowest_empty_state_percent": {"O 2p": 3, "Ga 4s": 3, "the rest": 94}}, "ground_state": {"method": "r²SCAN", "program": "our DFT code", "energy_above_hull_meV_per_atom": 0, "magnetic_order": "none"}, "notes_on_the_results": {"notes": ["The highest energy at which Cs 5p holds most of the states is −6.90 eV, and the next band begins 2.35 eV above that.", "The rest of the states lies in shells that aren't named, such as most elements' outer s, or in no orbital, as between the atoms. At the conduction-band bottom it is so large that the named shells are a poor description. Most metals' empty p shells aren't projected on, so their neighbours' counts and shares take in part of that weight."]}, "run_times": {"this_property": ["Our DFT code, r²SCAN single point with density of states (14 atoms, 4×4×4 k-mesh, 648-point k-mesh for the density of states): 45 s on 16 vCPUs (Intel Xeon)."]}}